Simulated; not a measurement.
{"formula": "BaSr2Y6O12", "space_group": "P-6", "property": "infrared spectrum", "method": {"name": "r²SCAN, from the harmonic vibrations at Γ and the Born charges", "program": "dft", "known_error": "In our tests of r²SCAN on 200 measured infrared and Raman lines of 41 crystals, half of the frequencies were within 1.6% and nine in ten within 7%, soft ones worst, but no intensity was compared with a measurement."}, "notes": ["By symmetry, the optical modes are 12A′ + 6E″, seen in Raman spectra alone; 8A″, seen in infrared spectra alone; and 14E′, seen in both Raman and infrared spectra.", "Only a few kinds of bond are examined in naming a mode's motion, so it may also stretch others.", "The lines are at their harmonic, transverse frequencies. Stability away from Γ wasn't calculated. Intensities are areas, averaged over directions and for a mole of the formula as it's written. A relative one has the largest as 100, and is null where symmetry forbids the line. Brackets give the direction of the field that is absorbed. Only the main shares of the kinetic energy are given.", "The remaining notes are on the crystal's structure and ground state.", "The gap in r²SCAN is typically 20 to 30% too narrow, by our tests."], "caution": "Some of these results are doubtful; see the notes after them.", "values": {"infrared_active_lines": 22, "strongest_line_cm-1": 267, "its_intensity_km_per_mol": 5551, "total_intensity_km_per_mol": 17341, "highest_polar_longitudinal_frequency_cm-1": 614, "lines": [{"frequency_cm-1": 39, "symmetry": "A″ (∥ c)", "relative_intensity": 0, "raman_active": false, "kinetic_energy": "Ba 86%"}, {"frequency_cm-1": 77, "symmetry": "E′ (⊥ c)", "relative_intensity": 0, "raman_active": true, "kinetic_energy": "Ba 51%, Y 23%, Sr 18%"}, {"frequency_cm-1": 94, "symmetry": "E′ (⊥ c)", "relative_intensity": 21, "raman_active": true, "kinetic_energy": "O 42%, Ba 24%, Y 21%"}, {"frequency_cm-1": 96, "symmetry": "A″ (∥ c)", "relative_intensity": 0, "raman_active": false, "kinetic_energy": "Sr 88%"}, {"frequency_cm-1": 101, "symmetry": "E″", "relative_intensity": null, "raman_active": true, "kinetic_energy": "Y 91%"}, {"frequency_cm-1": 108, "symmetry": "A″ (∥ c)", "relative_intensity": 0, "raman_active": false, "kinetic_energy": "Sr 77%, Y 22%"}, {"frequency_cm-1": 112, "symmetry": "E″", "relative_intensity": null, "raman_active": true, "kinetic_energy": "Y 91%"}, {"frequency_cm-1": 112, "symmetry": "A′", "relative_intensity": null, "raman_active": true, "kinetic_energy": "Y 82%, O 18%"}, {"frequency_cm-1": 114, "symmetry": "E′ (⊥ c)", "relative_intensity": 0, "raman_active": true, "kinetic_energy": "Sr 67%, Y 26%"}, {"frequency_cm-1": 119, "symmetry": "A′", "relative_intensity": null, "raman_active": true, "kinetic_energy": "Y 90%"}, {"frequency_cm-1": 134, "symmetry": "A″ (∥ c)", "relative_intensity": 0, "raman_active": false, "kinetic_energy": "Y 85%"}, {"frequency_cm-1": 152, "symmetry": "E′ (⊥ c)", "relative_intensity": 2, "raman_active": true, "kinetic_energy": "O 59%, Y 31%"}, {"frequency_cm-1": 155, "symmetry": "A′", "relative_intensity": null, "raman_active": true, "kinetic_energy": "O 94%"}, {"frequency_cm-1": 204, "symmetry": "A′", "relative_intensity": null, "raman_active": true, "kinetic_energy": "Y 78%, O 22%"}, {"frequency_cm-1": 204, "symmetry": "E′ (⊥ c)", "relative_intensity": 1, "raman_active": true, "kinetic_energy": "Sr 49%, Y 41%"}, {"frequency_cm-1": 213, "symmetry": "A′", "relative_intensity": null, "raman_active": true, "kinetic_energy": "Y 76%, O 24%"}, {"frequency_cm-1": 220, "symmetry": "E′ (⊥ c)", "relative_intensity": 0, "raman_active": true, "kinetic_energy": "Y 67%, Sr 18%"}, {"frequency_cm-1": 267, "symmetry": "A″ (∥ c)", "relative_intensity": 100, "raman_active": false, "kinetic_energy": "O 81%, Y 15%", "motion": "stretches Y–O"}, {"frequency_cm-1": 269, "symmetry": "E′ (⊥ c)", "relative_intensity": 4, "raman_active": true, "kinetic_energy": "Y 62%, O 30%"}, {"frequency_cm-1": 278, "symmetry": "E′ (⊥ c)", "relative_intensity": 54, "raman_active": true, "kinetic_energy": "O 50%, Y 44%"}, {"frequency_cm-1": 283, "symmetry": "E″", "relative_intensity": null, "raman_active": true, "kinetic_energy": "O 94%", "motion": "stretches Y–O"}, {"frequency_cm-1": 307, "symmetry": "E′ (⊥ c)", "relative_intensity": 81, "raman_active": true, "kinetic_energy": "O 83%, Y 16%", "motion": "stretches Y–O"}, {"frequency_cm-1": 310, "symmetry": "E″", "relative_intensity": null, "raman_active": true, "kinetic_energy": "O 94%", "motion": "stretches Y–O"}, {"frequency_cm-1": 317, "symmetry": "A′", "relative_intensity": null, "raman_active": true, "kinetic_energy": "O 84%, Y 16%", "motion": "stretches Y–O"}, {"frequency_cm-1": 328, "symmetry": "A″ (∥ c)", "relative_intensity": 1, "raman_active": false, "kinetic_energy": "O 97%", "motion": "stretches Y–O"}, {"frequency_cm-1": 341, "symmetry": "E′ (⊥ c)", "relative_intensity": 4, "raman_active": true, "kinetic_energy": "O 96%", "motion": "stretches Y–O"}, {"frequency_cm-1": 349, "symmetry": "A′", "relative_intensity": null, "raman_active": true, "kinetic_energy": "O 95%", "motion": "stretches Y–O"}, {"frequency_cm-1": 353, "symmetry": "A″ (∥ c)", "relative_intensity": 2, "raman_active": false, "kinetic_energy": "O 98%", "motion": "stretches Y–O"}, {"frequency_cm-1": 359, "symmetry": "E″", "relative_intensity": null, "raman_active": true, "kinetic_energy": "O 99%", "motion": "stretches Y–O"}, {"frequency_cm-1": 389, "symmetry": "A′", "relative_intensity": null, "raman_active": true, "kinetic_energy": "O 84%, Y 16%"}, {"frequency_cm-1": 409, "symmetry": "E′ (⊥ c)", "relative_intensity": 24, "raman_active": true, "kinetic_energy": "O 96%", "motion": "stretches Y–O"}, {"frequency_cm-1": 411, "symmetry": "E″", "relative_intensity": null, "raman_active": true, "kinetic_energy": "O 95%", "motion": "stretches Y–O"}, {"frequency_cm-1": 412, "symmetry": "A″ (∥ c)", "relative_intensity": 9, "raman_active": false, "kinetic_energy": "O 95%", "motion": "stretches Y–O"}, {"frequency_cm-1": 427, "symmetry": "E′ (⊥ c)", "relative_intensity": 4, "raman_active": true, "kinetic_energy": "O 98%", "motion": "stretches Y–O"}, {"frequency_cm-1": 458, "symmetry": "A′", "relative_intensity": null, "raman_active": true, "kinetic_energy": "O 86%", "motion": "stretches Y–O"}, {"frequency_cm-1": 489, "symmetry": "A′", "relative_intensity": null, "raman_active": true, "kinetic_energy": "O 96%"}, {"frequency_cm-1": 500, "symmetry": "A′", "relative_intensity": null, "raman_active": true, "kinetic_energy": "O 87%"}, {"frequency_cm-1": 548, "symmetry": "E′ (⊥ c)", "relative_intensity": 1, "raman_active": true, "kinetic_energy": "O 93%", "motion": "stretches Y–O"}, {"frequency_cm-1": 585, "symmetry": "A′", "relative_intensity": null, "raman_active": true, "kinetic_energy": "O 99%", "motion": "stretches Y–O"}, {"frequency_cm-1": 603, "symmetry": "E′ (⊥ c)", "relative_intensity": 2, "raman_active": true, "kinetic_energy": "O 94%", "motion": "stretches Y–O"}]}, "structure": {"cell": {"a": 10.29, "c": 3.437}, "sites": [["Ba", "1a", 0, 0, 0], ["Sr", "1c", "1/3", "2/3", 0], ["Sr", "1f", "2/3", "1/3", 0.5], ["Y", "3j", 0.3481, 0.0016, 0], ["Y", "3k", 0.0022, 0.6552, 0.5], ["O", "3j", 0.1153, 0.806, 0], ["O", "3j", 0.5219, 0.3932, 0], ["O", "3k", 0.1232, 0.5197, 0.5], ["O", "3k", 0.2798, 0.1011, 0.5]], "relaxed_in": "r²SCAN", "starting_structure": "a calculated one from the Materials Project"}, "ground_state": {"method": "r²SCAN", "program": "dft", "energy_above_hull_meV_per_atom": 16, "magnetic_order": "none"}, "notes_on_the_results": {"notes": ["The second strongest line, at 307 cm⁻¹, is 81% as strong as the strongest, so a small error could make them change places.", "The Born charges, as means over directions and each element's atoms, are 2.72 for Ba, 2.48 for Sr, 3.74 for Y and −2.51 for O. A line's dipole needn't follow from the mean Born charges, since their principal values run from 2.06 to 3.05 for Ba and from −3.07 to −2.01 for O."]}, "run_times": {"this_property": ["r²SCAN DFPT Γ-point phonons, permittivity and Born charges with their ground state (21 atoms, 63 k-points, further k-points of its own for the field's response): 71 s on 16 vCPUs (AMD EPYC)."]}}